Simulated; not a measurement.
{"formula": "Li2SrPbCl6", "space_group": "R3", "property": "orbital make-up of the electronic states", "method": {"name": "r²SCAN+rVV10, with Löwdin's projections of the states", "program": "our DFT code", "known_error": "In our tests on 61 crystals, our DFT code and VASP agreed within 0.05 eV on a centre and 1 point on a share nine times in ten, but another choice of orbitals often changes a share by 10 to 60% of itself, and typically moves a centre by 0.1 eV, or by 0.3 for an early metal's d and 0.7 for a metal's p."}, "notes": ["Our DFT code projects the states on free atoms' orbitals, made orthogonal by Löwdin's method, and our own script averages over energy, so counts and shares are approximate.", "A shell's centre is the mean energy of the middle 80% of its filled states, over all its element's atoms, and its marks are the means around their 10% and 90% points. Its count includes its share of the bonds, so a formally empty shell has one too.", "Energies are from the valence-band top, and states are counted down to −17 eV. A shell may have gaps between its marks, so its centre is a mean and needn't be a level. Weight in a distant band can pull a mark far out, and the centre too.", "The shares of the highest filled and the lowest empty state are means over any states that are degenerate with them. Those within 0.3 eV can differ, since a flatter band nearby can outweigh that state.", "The rest of the states lies in shells that aren't named, such as most elements' outer s, or in no orbital, as between the atoms. Most metals' empty p shells aren't projected on, so their neighbours' counts and shares take in part of that weight.", "The empty d shell of Sr is projected on for the shares, and not for the counts.", "The d shell of Sr is wide enough to take in part of the neighbours' states, so its weight in the filled states can be too high.", "These states are calculated without spin–orbit coupling, which would split Pb 6p.", "The remaining notes are on the crystal's structure and ground state.", "Without spin–orbit coupling, the gap in r²SCAN+rVV10 of a halide of Tl or Pb is typically about 10% too narrow.", "With spin–orbit coupling a gap in r²SCAN+rVV10 is usually too narrow, so it needn't be nearer the real one than the gap without."], "values": {"filled_shells": {"Pb 6s": {"electrons_per_atom": 2.0, "centre_eV": -5.76, "lower_mark_eV": -7.0, "upper_mark_eV": -0.3}, "Pb 6p": {"electrons_per_atom": 1.2, "centre_eV": null, "lower_mark_eV": null, "upper_mark_eV": -1.5}, "Cl 3p": {"electrons_per_atom": 5.7, "centre_eV": -1.62, "lower_mark_eV": -2.8, "upper_mark_eV": -0.6}}, "shares_within_0.3_eV_of_the_valence_band_top_percent": {"Cl 3p": 83, "Pb 6s": 15, "Sr 4d": 1, "the rest": 1}, "shares_within_0.3_eV_of_the_conduction_band_bottom_percent": {"Pb 6p": 74, "Cl 3p": 11, "Sr 4d": 3, "the rest": 11}, "shares_of_the_highest_filled_state_percent": {"Cl 3p": 87, "Pb 6s": 11, "the rest": 1}, "shares_of_the_lowest_empty_state_percent": {"Pb 6p": 75, "Cl 3p": 10, "Sr 4d": 2, "the rest": 13}}, "structure": {"cell": {"a": 6.879, "c": 17.308}, "sites": [["Li", "3a", 0, 0, 0], ["Li", "3a", 0, 0, 0.4965], ["Sr", "3a", 0, 0, 0.2136], ["Pb", "3a", 0, 0, 0.7105], ["Cl", "9b", 0.0059, 0.5966, 0.7574], ["Cl", "9b", 0.0086, 0.4081, 0.2587]], "relaxed_in": "r²SCAN+rVV10", "starting_structure": "a calculated one from the Alexandria database"}, "ground_state": {"method": "r²SCAN+rVV10", "program": "our DFT code", "energy_above_hull_meV_per_atom": 47, "magnetic_order": "none"}, "notes_on_the_results": {"notes": ["Part of Pb 6p lies far down, among the s bands, which pull its lower mark down to −13.8 eV, and can pull its centre too, which comes out at −4.03 eV, so neither is given as a value."]}, "run_times": {"this_property": ["Our DFT code, r²SCAN+rVV10 single point with density of states, 2 runs (10 atoms, 5×5×5 k-mesh, 10×10×10 k-mesh for the density of states): 17 to 41 s each on 16 vCPUs.", "Of these, the runs added for the analysis of the shells (methods run: r²SCAN+rVV10) used 11 vCPU-minutes.", "Of these, the runs added for the analysis of the band edges (methods run: r²SCAN+rVV10) used 4.5 vCPU-minutes.", "A calculation may also rest on runs that weren't added for it."]}}